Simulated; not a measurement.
{"formula": "Lu2Ti2O7", "space_group": "C2/m", "property": "lattice thermal conductivity", "of": {"temperature_K": 300}, "method": {"name": "the phonons' Boltzmann equation with three-phonon, four-phonon and isotope scattering, and wave-like tunnelling between branches, on forces from r²SCAN", "program": "The DFT code, phono3py 4.13 and FourPhonon 1.3, with our own scripts for the force constants", "known_error": "In our test of r²SCAN near 300 K on 44 crystals that are bonded in three dimensions, it lay typically 13% above single crystals' measured values and 50% above polycrystals', and one in ten was off by a factor of 2."}, "notes": ["The crystal is taken as perfectly ordered, and any mixing of its elements on one kind of site, as in a solid solution, would usually lower the conductivity, and greatly if their masses differ widely.", "The conductivity is a mean over directions, for the perfect lattice as it is at 0 K, whether or not that survives to this temperature.", "The force constants were fitted to the forces in 128 randomly displaced supercells, with Born charges found by perturbation theory with r²SCAN.", "The strongest bonds set the cubic forces' share, which says little of a loosely held atom.", "The carriers' medians are weighted by the heat that each mode carries, and that of the free path needn't be the product of the other two. These medians follow whichever modes still carry the heat, so more scattering can raise them.", "Branches are counted from the lowest at each wavevector.", "The phonons' mesh has 990 wavevectors, and a listed mode's share of the heat is that of all its equivalent wavevectors together. The modes nearest Γ also stand for the longer waves that the mesh misses, so their shares, and those of the lowest frequencies, depend on the mesh.", "Tunnelling between branches is in the conductivity, and is left out of the shares of the heat and of the medians.", "The grains' walls are taken to scatter every phonon. The values by axis within one grain have the bulk crystal's tunnelling.", "Wavevectors q are in the reciprocal axes of the conventional cell.", "The remaining notes are on the crystal's structure and ground state.", "In a wide-gap oxide of Ti, V, Nb, Ta, Mo or W, the gap in r²SCAN is typically 0 to 15% below the measured edge of absorption, by our tests."], "structure": {"cell": {"a": 6.604, "b": 9.221, "c": 5.217, "beta": 100.91}, "sites": [["Lu", "4g", 0, 0.3115, 0], ["Ti", "4i", 0.2488, 0, 0.3995], ["O", "2c", 0, 0, 0.5], ["O", "4i", 0.4271, 0, 0.7246], ["O", "8j", 0.2315, 0.1658, 0.2053]], "relaxed_in": "r²SCAN", "starting_structure": "a calculated one from the Alexandria database"}, "values": {"conductivity_W_per_m_K": 5.8, "conductivity_by_axis_W_per_m_K": {"a": 5.9, "b": 5.5, "c": 5.7}, "principal_conductivities_W_per_m_K": [5.5, 5.6, 6.2], "isotopically_pure_conductivity_W_per_m_K": 5.8, "conductivity_in_100_nm_grains_W_per_m_K": 3.7, "conductivity_by_axis_within_one_100_nm_grain_W_per_m_K": {"a": 4.3, "b": 3.4, "c": 3.5}, "frequency_below_which_heat_is_carried_in_100_nm_grains_cm-1": {"50%": 69, "90%": 335}, "percent_of_heat_by_the_lowest_three_branches_in_100_nm_grains": 70, "lattice_thermal_diffusivity_mm2_per_s": 2.6, "isochoric_heat_capacity_MJ_per_m3_K": 2.22, "heat_carriers": {"median_free_path_nm": 43, "median_speed_km_per_s": 2.7, "median_lifetime_ps": 15, "percent_of_heat_capacity_that_carries_half_the_heat": 0.87}, "frequency_below_which_heat_is_carried_cm-1": {"50%": 53, "90%": 165}, "percent_of_heat_by_frequency_cm-1": {"0 to 50": 46, "50 to 100": 35, "100 to 150": 8, "150 to 200": 2, "200 to 250": 1, "250 to 300": 1, "300 to 350": 2, "350 to 400": 1, "over 400": 4}, "percent_of_heat_by_branch": {"1": 36, "2": 26, "3": 19, "4": 3, "5": 2, "6": 2, "7 to 33": 13}, "modes_that_carry_the_most_heat": [{"branch": 1, "at": "q = (0, 1/5, 1/11)", "equivalent_wavevectors": 4, "frequency_cm-1": 22, "speed_km_per_s": 2.8, "lifetime_ps": 120, "percent_of_heat": 3.0}, {"branch": 2, "at": "q = (0, 1/5, 1/11)", "equivalent_wavevectors": 4, "frequency_cm-1": 27, "speed_km_per_s": 3.3, "lifetime_ps": 71, "percent_of_heat": 2.6}, {"branch": 1, "at": "q = (1/9, 0, 0)", "equivalent_wavevectors": 2, "frequency_cm-1": 17, "speed_km_per_s": 3.0, "lifetime_ps": 180, "percent_of_heat": 2.6}, {"branch": 2, "at": "q = (0, 0, 1/11)", "equivalent_wavevectors": 2, "frequency_cm-1": 18, "speed_km_per_s": 3.0, "lifetime_ps": 140, "percent_of_heat": 2.0}, {"branch": 3, "at": "q = (0, 0, 1/11)", "equivalent_wavevectors": 2, "frequency_cm-1": 34, "speed_km_per_s": 5.6, "lifetime_ps": 40, "percent_of_heat": 2.0}, {"branch": 1, "at": "q = (0, 0, 1/11)", "equivalent_wavevectors": 2, "frequency_cm-1": 16, "speed_km_per_s": 2.8, "lifetime_ps": 160, "percent_of_heat": 2.0}, {"branch": 2, "at": "q = (0, 1/5, 0)", "equivalent_wavevectors": 2, "frequency_cm-1": 23, "speed_km_per_s": 3.2, "lifetime_ps": 89, "percent_of_heat": 2.0}, {"branch": 1, "at": "q = (0, 1/5, 0)", "equivalent_wavevectors": 2, "frequency_cm-1": 17, "speed_km_per_s": 2.4, "lifetime_ps": 130, "percent_of_heat": 1.7}], "heat_capacity_weighted_anharmonic_linewidth_percent_of_frequency": 2.8, "cubic_forces_at_classical_thermal_displacements_percent_of_harmonic": 15, "four_phonon_percent_of_heat_carrying_phonons_scattering": 10, "tunnelling_percent_of_conductivity": 6}, "ground_state": {"method": "r²SCAN", "program": "dft", "energy_above_hull_meV_per_atom": 21, "magnetic_order": "none"}, "notes_on_the_results": {"notes": ["The direction of the lowest principal value lies along b.", "The conductivity would be 12% higher without four-phonon scattering, and unchanged in the relaxation-time approximation.", "Our own correction for the longest sound waves, which phono3py's mesh samples poorly, gives 12% of the conductivity.", "Tunnelling isn't calculated again for the mean values without four-phonon scattering, with one isotope of each element and in grains, but is held at 0.32 W/(m K).", "By the fitted force constants, the lowest optical mode at Γ is 103 cm⁻¹, with 86% of its kinetic energy on Lu; and the lowest mode of the waves that double the cell, at q = (1/2, 1/2, 0), is 47 cm⁻¹, with 73% of its kinetic energy on Lu, 14% on Ti and 13% on O.", "A separate calculation of its harmonic spectrum, by frozen waves, found no imaginary mode at its own wavevectors.", "The remaining notes are on the crystal's structure and ground state.", "The crystal lies 21 meV per atom above another structure of this formula, one built by analogy with a form of Tb₂Ti₂O₇, in space group P2_1."]}, "run_times": {"this_property": ["Drawing of randomly displaced supercells: 1 s on 4 vCPUs (Intel Xeon).", "r²SCAN single point, 100 runs: from 12 s (33 atoms, 6 k-points) to 44 s (55 atoms, 6 k-points) on 4 vCPUs (AMD EPYC), summing to 44 min.", "r²SCAN single point, 32 runs: from 10 s to 19 s (both of those: 44 atoms, 12 k-points) on 16 vCPUs (AMD EPYC), summing to 7.2 min.", "r²SCAN DFPT permittivity and Born charges with their ground state (11 atoms, 64 k-points, further k-points of its own for the field's response): 11 s on 16 vCPUs (AMD EPYC).", "phono3py and FourPhonon, phonon Boltzmann transport with three-phonon scattering and randomly sampled four-phonon processes, after a fit of force constants to given forces (11 atoms, 990 three-phonon q-points): 11 min on 16 vCPUs (AMD EPYC).", "Together these used 7.7 vCPU-hours."]}}